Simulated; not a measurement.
{"formula": "MgPtSbO6", "space_group": "P-31c", "property": "Mössbauer parameters", "of": {"nucleus": "121Sb"}, "method": {"name": "r²SCAN", "program": "dft", "known_error": "In our tests its isomer shifts missed 16 measured ones by 0.5 mm/s on average, and its quadrupole couplings missed 83 measured ones of various elements, three of them Sb's, by 10% in the median."}, "notes": ["The parameters are for atoms at rest. Velocities are for the γ ray of 37.13 keV. The coupling is eQVzz, for the ground level's tabulated quadrupole moment Q of −543 mb (Stone, IAEA, INDC(NDS)-0833, 2021).", "The hyperfine field rests on the calculated magnetic order, leaves out its orbital and dipolar parts, and isn't given as a value. At Sb in Pd₂MnSb it was 15% too large (Phys. Rev. C 13, OSTI 7362589).", "The isomer shift is against InSb, from the density at the nucleus by a straight line that is fitted to the measured shifts of 16 sites. In our tests that line put InSb itself at +0.47 mm/s, and not at zero. How well it ranks similar crystals hasn't been tested.", "Spin–orbit coupling is left out, which can move the gradients at and beside Pt and Sb. In our tests it moved some heavy elements' by next to nothing, and Bi's in Bi₂Se₃ by over half.", "The gradients are those of the magnetic state, whose order, uneven filling of the orbitals or slight distortion can give a site a gradient or an asymmetry that the structure's symmetry forbids.", "The remaining notes are on the crystal's structure and ground state.", "Without a U, r²SCAN can turn an insulating oxide or halide with moments into a metal.", "r²SCAN can give a metal moments that are too large, or that the real one lacks, and can choose the wrong order."], "structure": {"cell": {"a": 5.17, "c": 8.816}, "sites": [["Mg", "2b", 0, 0, 0], ["Pt", "2c", "1/3", "2/3", 0.25], ["Sb", "2d", "2/3", "1/3", 0.25], ["O", "12i", 0.0019, 0.348, 0.131]], "relaxed_in": "r²SCAN", "starting_structure": "a calculated one from the Alexandria database"}, "values": {"sites": {"Sb": {"isomer_shift_mm_per_s": 6.87, "quadrupole_coupling_mm_per_s": -3.3, "Vzz_1e21_V_per_m2": 7.53, "asymmetry": 0.0, "Vzz_axis": "along c", "contact_hyperfine_field_T": null}}}, "ground_state": {"method": "r²SCAN", "program": "dft", "energy_above_hull_meV_per_atom": 85, "magnetic_order": "ferromagnetic"}, "notes_on_the_results": {"notes": ["At Sb the calculation gives a contact hyperfine field of −9.2 T, counted as positive along the crystal's net spin moment.", "By Löwdin's projections, Sb's valence shell holds 1.04 s and 1.75 p electrons, of which the p orbital along the axis of Vzz holds 0.56 electrons, and the two across it 0.60 each on average. These counts move charge from anions to cations, so they compare only between sites with like neighbours, and to about 0.03 electron. In our tests an imbalance of under 0.2 electron followed the gradient poorly. In a few test crystals an s electron was worth about −19 mm/s of shift, and a p electron +1.", "The remaining notes are on the crystal's structure and ground state.", "Spin–orbit coupling takes the ground state's density of states at the Fermi level from 0.31 to 0.49 per eV per atom.", "Spin–orbit coupling takes the ground state's largest spin moment from 0.24 to 0.16 μB."]}, "run_times": {"this_property": ["r²SCAN single point with electric field gradients, 2 runs (18 atoms, spin-polarised): 46 s (432 k-points) and 88 s (1,008 k-points) on 16 vCPUs (AMD EPYC).", "r²SCAN single point (18 atoms, 432 k-points, spin-polarised): 72 s on 16 vCPUs (AMD EPYC).", "Together these used 55 vCPU-minutes."]}}